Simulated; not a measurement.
{"formula": "Ca2SnS4", "space_group": "Pnma", "property": "Raman spectrum", "method": {"name": "harmonic modes at Γ, from force constants by displacements in r²SCAN+rVV10, and Born charges and Raman tensors by perturbation theory in r²SCAN, with Placzek's formula for a powder's areas at 532 nm and 300 K, off resonance", "program": "The DFT code, with our own scripts for the modes, their symmetries and their areas", "known_error": "In our tests on 40 insulators, half of 110 measured Raman lines were met within 1.4%, and nine in ten within 7%; the line of largest area was the one that is measured strongest in 8 of 10 crystals (whose spectra we took from memory), and no efficiency was set against a measured one."}, "notes": ["Strongest means of largest area. Widths aren't calculated, and a narrow line may stand taller.", "Only a few kinds of bond are examined in naming a mode's motion, so it may also stretch others.", "The values leave out spin–orbit coupling.", "The remaining notes are on the crystal's structure and ground state.", "The gap in r²SCAN+rVV10 is typically 20 to 30% too narrow, by our tests."], "caution": "Some of these results are doubtful; see the notes after them.", "values": {"lines_allowed_by_symmetry": 36, "strongest_line_cm-1": 350, "strongest_line_percent_of_area": 47, "strongest_line_efficiency_1e-9_per_cm_per_sr": 940, "total_efficiency_1e-9_per_cm_per_sr": 2000, "lines": [{"frequency_cm-1": 55, "symmetry": "B3g", "area_percent_of_strongest": 4, "kinetic_energy_and_motion": "Sn 41%, S 32%, Ca 27%; shifts SnS₄ groups"}, {"frequency_cm-1": 67, "symmetry": "Ag", "area_percent_of_strongest": 2, "kinetic_energy_and_motion": "Sn 53%, S 34%; shifts SnS₄ groups"}, {"frequency_cm-1": 72, "symmetry": "B2g", "area_percent_of_strongest": 3, "kinetic_energy_and_motion": "Sn 70%, S 24%; shifts SnS₄ groups"}, {"frequency_cm-1": 75, "symmetry": "Ag", "area_percent_of_strongest": 1, "kinetic_energy_and_motion": "Sn 51%, S 31%, Ca 18%; shifts SnS₄ groups"}, {"frequency_cm-1": 75, "symmetry": "B1g", "area_percent_of_strongest": 2, "kinetic_energy_and_motion": "Sn 74%, S 22%; shifts SnS₄ groups"}, {"frequency_cm-1": 93, "symmetry": "B2g", "area_percent_of_strongest": "<1", "kinetic_energy_and_motion": "Sn 56%, S 35%; shifts SnS₄ groups"}, {"frequency_cm-1": 107, "symmetry": "B3g", "area_percent_of_strongest": 2, "kinetic_energy_and_motion": "S 39%, Sn 34%, Ca 27%"}, {"frequency_cm-1": 132, "symmetry": "Ag", "area_percent_of_strongest": 2, "kinetic_energy_and_motion": "Ca 40%, Sn 31%, S 29%"}, {"frequency_cm-1": 140, "symmetry": "B2g", "area_percent_of_strongest": 3, "kinetic_energy_and_motion": "S 53%, Ca 36%"}, {"frequency_cm-1": 141, "symmetry": "B1g", "area_percent_of_strongest": 1, "kinetic_energy_and_motion": "S 84%, Ca 16%; turns SnS₄ groups"}, {"frequency_cm-1": 148, "symmetry": "Ag", "area_percent_of_strongest": 1, "kinetic_energy_and_motion": "Ca 48%, S 46%"}, {"frequency_cm-1": 155, "symmetry": "B3g", "area_percent_of_strongest": "<1", "kinetic_energy_and_motion": "S 89%; turns SnS₄ groups"}, {"frequency_cm-1": 171, "symmetry": "B1g", "area_percent_of_strongest": 1, "kinetic_energy_and_motion": "S 93%"}, {"frequency_cm-1": 173, "symmetry": "B2g", "area_percent_of_strongest": "<1", "kinetic_energy_and_motion": "S 56%, Ca 39%"}, {"frequency_cm-1": 173, "symmetry": "B3g", "area_percent_of_strongest": 13, "kinetic_energy_and_motion": "S 96%; bends SnS₄ groups"}, {"frequency_cm-1": 175, "symmetry": "B1g", "area_percent_of_strongest": "<1", "kinetic_energy_and_motion": "S 55%, Ca 45%"}, {"frequency_cm-1": 175, "symmetry": "Ag", "area_percent_of_strongest": 1, "kinetic_energy_and_motion": "S 85%; turns SnS₄ groups"}, {"frequency_cm-1": 188, "symmetry": "B2g", "area_percent_of_strongest": 12, "kinetic_energy_and_motion": "S 70%, Ca 29%; bends SnS₄ groups"}, {"frequency_cm-1": 207, "symmetry": "B1g", "area_percent_of_strongest": "<1", "kinetic_energy_and_motion": "S 94%"}, {"frequency_cm-1": 213, "symmetry": "Ag", "area_percent_of_strongest": 4, "kinetic_energy_and_motion": "S 85%; bends SnS₄ groups"}, {"frequency_cm-1": 219, "symmetry": "B3g", "area_percent_of_strongest": "<1", "kinetic_energy_and_motion": "S 95%; bends SnS₄ groups"}, {"frequency_cm-1": 225, "symmetry": "B2g", "area_percent_of_strongest": 2, "kinetic_energy_and_motion": "S 66%, Ca 31%"}, {"frequency_cm-1": 230, "symmetry": "B1g", "area_percent_of_strongest": 5, "kinetic_energy_and_motion": "S 74%, Ca 21%; bends SnS₄ groups"}, {"frequency_cm-1": 232, "symmetry": "B3g", "area_percent_of_strongest": 4, "kinetic_energy_and_motion": "S 69%, Ca 30%"}, {"frequency_cm-1": 238, "symmetry": "Ag", "area_percent_of_strongest": 7, "kinetic_energy_and_motion": "S 63%, Ca 31%"}, {"frequency_cm-1": 241, "symmetry": "B2g", "area_percent_of_strongest": "<1", "kinetic_energy_and_motion": "S 86%; bends SnS₄ groups"}, {"frequency_cm-1": 255, "symmetry": "Ag", "area_percent_of_strongest": 7, "kinetic_energy_and_motion": "S 67%, Ca 23%; bends SnS₄ groups"}, {"frequency_cm-1": 269, "symmetry": "B2g", "area_percent_of_strongest": "<1", "kinetic_energy_and_motion": "S 52%, Ca 43%"}, {"frequency_cm-1": 336, "symmetry": "Ag", "area_percent_of_strongest": 6, "kinetic_energy_and_motion": "S 81%, Sn 18%; stretches Sn–S antisymmetrically"}, {"frequency_cm-1": 336, "symmetry": "B3g", "area_percent_of_strongest": 1, "kinetic_energy_and_motion": "S 80%, Sn 20%; stretches Sn–S antisymmetrically"}, {"frequency_cm-1": 338, "symmetry": "B2g", "area_percent_of_strongest": "<1", "kinetic_energy_and_motion": "S 81%, Sn 19%; stretches Sn–S antisymmetrically"}, {"frequency_cm-1": 343, "symmetry": "B1g", "area_percent_of_strongest": 5, "kinetic_energy_and_motion": "S 78%, Sn 21%; stretches Sn–S antisymmetrically"}, {"frequency_cm-1": 350, "symmetry": "Ag", "area_percent_of_strongest": 100, "kinetic_energy_and_motion": "S 99%; stretches Sn–S symmetrically"}, {"frequency_cm-1": 355, "symmetry": "B2g", "area_percent_of_strongest": "<1", "kinetic_energy_and_motion": "S 96%; stretches Sn–S symmetrically"}, {"frequency_cm-1": 380, "symmetry": "Ag", "area_percent_of_strongest": 18, "kinetic_energy_and_motion": "S 81%, Sn 18%; stretches Sn–S antisymmetrically"}, {"frequency_cm-1": 382, "symmetry": "B2g", "area_percent_of_strongest": "<1", "kinetic_energy_and_motion": "S 81%, Sn 19%; stretches Sn–S antisymmetrically"}], "optical_modes_by_where_symmetry_allows_them": {"Raman": "11Ag + 7B1g + 11B2g + 7B3g", "infrared": "13B1u + 9B2u + 13B3u", "neither Raman nor infrared": "10Au"}, "mean_electronic_permittivity": 4.4}, "structure": {"cell": {"a": 13.862, "b": 8.155, "c": 6.542}, "sites": [["Ca", "4a", 0, 0, 0], ["Ca", "4c", 0.2284, 0.25, 0.4908], ["Sn", "4c", 0.4071, 0.25, 0.915], ["S", "4c", 0.0653, 0.25, 0.7393], ["S", "4c", 0.407, 0.25, 0.2766], ["S", "8d", 0.1695, 0.5212, 0.2485]], "relaxed_in": "r²SCAN+rVV10", "starting_structure": "a calculated one from the Materials Project"}, "ground_state": {"method": "r²SCAN+rVV10", "program": "dft", "energy_above_hull_meV_per_atom": 22, "magnetic_order": "none"}, "notes_on_the_results": {"notes": ["In the vibration at 350 cm⁻¹, with the largest move of an atom taken as 0.1 Å, the first-order changes of length include +0.08 to +0.10 Å for Sn–S (2.37 to 2.41 Å long, and changing most at 2.41) and −0.07 to +0.02 Å for Ca–S (2.78 to 2.89 Å long, and changing most at 2.78).", "For the three strongest lines, the sites with at least 15% of the kinetic energy are: S3 (55%), S1 (24%) and S2 (21%) in the Ag line at 350 cm⁻¹; S2 (65%) and Sn (18%) in the Ag line at 380 cm⁻¹; S2 (68%) and S3 (18%) in the B3g line at 173 cm⁻¹. An element's sites are numbered in the structure's order.", "With a least direct gap of only 2.77 eV in r²SCAN+rVV10, the Raman strengths are rough, and in our test a gap of 1.2 eV gave ZnO the wrong strongest line. They grow fast as a gap narrows, so any error in the gap shows in them, and a laser of 2.33 eV that is near the real gap, or above it, gives other strengths, by resonance.", "A separate calculation of its harmonic spectrum, by frozen waves, found no imaginary mode at its own wavevectors."]}, "run_times": {"this_property": ["r²SCAN+rVV10 finite-difference Γ-point phonons with their ground state (28 atoms, 24 k-points): 3.5 min on 16 vCPUs (AMD EPYC).", "r²SCAN DFPT permittivity and Born charges with their ground state (28 atoms, 24 k-points, further k-points of its own for the field's response): 71 s on 16 vCPUs (AMD EPYC).", "r²SCAN DFPT Raman tensors and χ⁽²⁾ with their ground state (28 atoms, 24 k-points, 60-point k-mesh for the density and further k-points of its own for the field's response): 4.8 min on 16 vCPUs (AMD EPYC).", "Together these used 2.5 vCPU-hours."]}}